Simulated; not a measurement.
{"formula": "Pd6Cu3Sn", "space_group": "P2_1/m", "property": "Bader charges", "method": {"name": "r²SCAN, with Bader's analysis of the density", "program": "our DFT code", "known_error": "In our tests on over 100 crystals, our DFT code's and VASP's mean charges of an element differed by 0.01 e in the median, and by about 0.3 e at most, in perchlorates, where our DFT code's match a calculation with all the electrons."}, "notes": ["Sites are numbered by element in the order of the structure's list, and are given only where an element's atoms differ by 0.05 e or more.", "A Bader charge is not an oxidation state: in a salt it's usually smaller, and in an alloy it also counts how the atoms share the space.", "Our own script averages the atoms' charges, and gives any maximum of the density on a bond between two like atoms of a non-metal or metalloid to those atoms.", "Electrons between the atoms, as in an electride, count as an atom's unless the density has a maximum there.", "The values leave out spin–orbit coupling."], "structure": {"cell": {"a": 7.867, "b": 4.146, "c": 8.981, "beta": 99.62}, "sites": [["Pd", "2e", 0.0356, 0.25, 0.3975], ["Pd", "2e", 0.243, 0.25, 0.9809], ["Pd", "2e", 0.3381, 0.25, 0.2949], ["Pd", "2e", 0.4391, 0.25, 0.5893], ["Pd", "2e", 0.6644, 0.25, 0.2087], ["Pd", "2e", 0.8807, 0.25, 0.8078], ["Cu", "2e", 0.1507, 0.25, 0.6842], ["Cu", "2e", 0.7547, 0.25, 0.5134], ["Cu", "2e", 0.9534, 0.25, 0.1004], ["Sn", "2e", 0.566, 0.25, 0.8789]], "relaxed_in": "r²SCAN", "starting_structure": "a calculated one from the Alexandria database"}, "values": {"mean_charges_e": {"Pd": -0.27, "Cu": 0.25, "Sn": 0.86}, "charges_of_unlike_sites_e": {"Pd1": -0.23, "Pd2": -0.35, "Pd3": -0.2, "Pd4": -0.24, "Pd5": -0.31, "Pd6": -0.27}, "mean_basin_volumes_Å3": {"Pd": 15.9, "Cu": 11.3, "Sn": 15.3}}, "ground_state": {"method": "r²SCAN", "program": "our DFT code", "energy_above_hull_meV_per_atom": 40, "magnetic_order": "none"}, "run_times": {"this_property": ["Our DFT code, r²SCAN single point with Bader charges (20 atoms, 320 k-points): 70 s on 16 vCPUs (Intel Xeon)."]}}